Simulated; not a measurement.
{"formula": "CH8N10", "space_group": "P-1", "property": "refractive index and optical absorption", "method": {"name": "r²SCAN+rVV10 by independent particles, moved to HSE06's gap, without excitons, local fields, phonons or spin–orbit coupling", "program": "dft", "known_error": "In our tests on three crystals of molecules or rare-gas atoms the refractive index was 6 to 9% too high, partly because their relaxed cells are denser than the measured ones."}, "notes": ["Local fields, which are strong in a molecule or a molecular ion, would lower the index most along its bonds, and can halve the birefringence.", "The onsets rest on HSE06's gap, which is too narrow in such crystals, and leave out excitons, which lower a real edge and so take back much of that error, or reverse it. In our two tests, that gap lay 0.3 and 0.4 eV above the measured edge of absorption.", "Coordinates of k are in the reciprocal axes of the conventional cell.", "The remaining notes are on the crystal's structure and ground state.", "In a crystal of molecules, the gap in r²SCAN+rVV10 was typically 35 to 45% narrower than by G₀W₀ in our tests."], "structure": {"cell": {"a": 6.068, "b": 7.525, "c": 8.459, "alpha": 70.12, "beta": 85.81, "gamma": 69.84}, "sites": [["C", "2i", 0.0318, 0.2267, 0.4507], ["H", "2i", 0.0235, 0.7606, 0.7882], ["H", "2i", 0.1651, 0.0911, 0.8158], ["H", "2i", 0.2154, 0.3044, 0.7359], ["H", "2i", 0.224, 0.6311, 0.4277], ["H", "2i", 0.3199, 0.6238, 0.6226], ["H", "2i", 0.3459, 0.9674, 0.2455], ["H", "2i", 0.3625, 0.0891, 0.5625], ["H", "2i", 0.3731, 0.191, 0.1996], ["N", "2i", 0.0887, 0.1647, 0.3176], ["N", "2i", 0.1225, 0.2234, 0.7169], ["N", "2i", 0.1898, 0.6683, 0.5333], ["N", "2i", 0.1955, 0.1809, 0.5684], ["N", "2i", 0.1972, 0.6757, 0.9881], ["N", "2i", 0.274, 0.8132, 0.0036], ["N", "2i", 0.284, 0.5097, 0.1163], ["N", "2i", 0.3288, 0.0807, 0.2909], ["N", "2i", 0.409, 0.7321, 0.142], ["N", "2i", 0.4148, 0.5444, 0.2118]], "relaxed_in": "r²SCAN+rVV10", "starting_structure": "a measured one from the Crystallography Open Database"}, "values": {"refractive_index_at_long_wavelengths": 1.63, "electronic_permittivity": 2.65, "refractive_index_at_589_nm": 1.65, "refractive_index_at_589_nm_by_polarisation": {"at 37° from a": 1.56, "at 21° from b": 1.63, "at 35° from c": 1.74}, "birefringence_at_long_wavelengths": 0.167, "birefringence_at_589_nm": 0.175, "abbe_number": 52, "onset_of_direct_absorption_at_1_per_μm_eV": 6.3, "onset_above_band_gap_eV": 0.06, "onset_of_direct_absorption_at_10_per_μm_eV": 7.36, "direct_absorption_at_589_nm_per_μm": 0, "efficiency_of_an_ideal_solar_cell_0.5_μm_thick_by_direct_absorption_percent": 0.0}, "ground_state": {"method": "r²SCAN+rVV10", "program": "dft", "energy_above_hull_meV_per_atom": 244, "magnetic_order": "none"}, "notes_on_the_results": {"notes": ["Every transition is moved up by 1.34 eV, which makes the least direct gap 6.26 eV, as in HSE06. That is also its band gap, to within 0.02 eV.", "The transition across r²SCAN+rVV10's least direct gap, at the zone-boundary point k = (0, 0.5, 0.5), is forbidden or nearly so: its Kane energy 2|p|²/m is under 0.01 eV. The first transition at that point whose mean Kane energy is 1 eV or more lies 1.27 eV higher.", "Some polarisation reaches 1 per μm at 6.27 eV, and at 6.61 eV all of them do, a spread of 0.34 eV. The first polarisation lies at 50° from b and the last at 45° from a, 86° apart.", "Up to 13 eV, the mean ε₂, smoothed by 0.1 eV, has a peak of 5.4 at 8.5 eV.", "The remaining notes are on the crystal's structure and ground state.", "Its volume ends 6% smaller than in the measured structure from which it began. The calculation leaves out thermal and zero-point expansion."]}, "run_times": {"this_property": ["HSE06 single point with band energies (38 atoms, 18 k-points, bands at 7 k-points): 15 s on 16 vCPUs (AMD EPYC).", "r²SCAN+rVV10 single point with independent-particle optics (38 atoms, 60 k-points, 149 bands, k·p interpolation between the k-points): 25 s on 16 vCPUs (AMD EPYC).", "r²SCAN+rVV10 single point with independent-particle optics (38 atoms, 60 k-points, 1 k-point for the optics, 60 empty bands): 20 s on 16 vCPUs (AMD EPYC).", "Together these used 16 vCPU-minutes."]}}